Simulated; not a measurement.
{"formula": "Ba3Zr2TiO9", "space_group": "P-3m1", "property": "electronic permittivity and Born charges", "method": {"name": "HSE06 perturbation theory, with the ions held, on the structure from r²SCAN", "program": "dft", "known_error": "In our tests of HSE06 on 19 crystals without moments, the electronic permittivity was typically 2% from the measured one, and at worst 35% too low."}, "notes": ["The indices and the reflectance, at normal incidence, hold well below the gap and above the vibrations, and the polarisability is by Clausius and Mossotti's relation. A single permittivity is a mean over directions, and the single index and the reflectance follow from the mean electronic permittivity. The principal indices are listed lowest first, and the birefringence is their spread.", "Tensors have x along a and y in the plane of a and b, and a Born tensor is that of the atom at its site's listed position, with a row for each direction of the field. An element's sites are numbered in the structure's order.", "The structure's stability wasn't tested in HSE06.", "The remaining notes are on the crystal's structure and ground state.", "In a wide-gap oxide of Ti, V, Nb, Ta, Mo or W, the gap in r²SCAN is typically 0 to 15% below the measured edge of absorption, by our tests."], "values": {"electronic_permittivity": 4.57, "refractive_index": 2.14, "principal_refractive_indices": [2.138, 2.139, 2.139], "birefringence": 0.002, "reflectance_below_the_gap": 0.132, "electronic_polarisability_Å3_per_formula_unit": 27.5, "electronic_permittivity_tensor": [[4.58, 0, 0], [0, 4.58, 0], [0, 0, 4.57]], "born_charges_e": [{"site": "Ba1", "mean": 2.74, "tensor": [[2.66, 0, 0], [0, 2.66, 0], [0, 0, 2.9]]}, {"site": "Ba2", "mean": 2.71, "tensor": [[2.76, 0, 0], [0, 2.76, 0], [0, 0, 2.63]]}, {"site": "Zr", "mean": 6.19, "tensor": [[6.15, 0, 0], [0, 6.15, 0], [0, 0, 6.28]]}, {"site": "Ti", "mean": 6.26, "tensor": [[6.36, 0, 0], [0, 6.36, 0], [0, 0, 6.07]]}, {"site": "O1", "mean": -2.96, "tensor": [[-2.05, 0, 0], [0, -3.75, -1.3], [0, -1.34, -3.07]]}, {"site": "O2", "mean": -2.99, "tensor": [[-3.53, 0.89, -1.21], [0.89, -2.51, 0.7], [-1.19, 0.69, -2.93]]}]}, "structure": {"cell": {"a": 5.841, "c": 7.16}, "sites": [["Ba", "1a", 0, 0, 0], ["Ba", "2d", "1/3", "2/3", 0.3361], ["Zr", "2d", "1/3", "2/3", 0.8273], ["Ti", "1b", 0, 0, 0.5], ["O", "3e", 0.5, 0, 0], ["O", "6i", 0.1612, 0.8388, 0.6597]], "relaxed_in": "r²SCAN", "starting_structure": "a calculated one from the Alexandria database"}, "ground_state": {"method": "r²SCAN", "program": "dft", "energy_above_hull_meV_per_atom": 3, "magnetic_order": "none"}, "run_times": {"this_property": ["HSE06 single point (15 atoms, 18 k-points): 10 s on 16 vCPUs (AMD EPYC).", "HSE06 DFPT permittivity and Born charges with their ground state (15 atoms, 18 k-points, further k-points of its own for the field's response): 58 s on 16 vCPUs (AMD EPYC).", "Together these used 18 vCPU-minutes."]}}